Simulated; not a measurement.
{"formula": "WN", "space_group": "Cm", "property": "band gap", "method": {"name": "HSE06, without phonons or spin–orbit coupling, but for the values that name the coupling", "program": "dft", "known_error": "In our tests HSE06 closed several narrow gaps, of up to 0.3 eV, and an optical one of 0.75 eV. A zero can also be false where the real crystal has a lower symmetry."}, "notes": ["The calculation keeps the crystal's symmetry, so it could miss a gap that needs orbitals or charges to order, or atoms to pair."], "structure": {"cell": {"a": 7.153, "b": 2.914, "c": 4.268, "beta": 101.79}, "sites": [["W", "2a", 0, 0, 0], ["W", "2a", 0.3475, 0, 0.4525], ["N", "2a", 0.0587, 0, 0.5245], ["N", "2a", 0.7272, 0, 0.1075]], "relaxed_in": "r²SCAN", "starting_structure": "a calculated one from the Open Quantum Materials Database"}, "values": {"band_gap_eV": 0.0, "band_gap_with_spin_orbit_eV": 0.0}, "ground_state": {"method": "r²SCAN", "program": "dft", "energy_above_hull_meV_per_atom": 31, "band_gap_eV": 0.0, "band_gap_with_spin_orbit_eV": 0.0, "magnetic_order": "none"}, "notes_on_the_results": {"notes": ["When HSE06 is made self-consistent with spin–orbit coupling, there is still no gap.", "The remaining notes are on the crystal's structure and ground state.", "The crystal lies 31 meV per atom above another structure of this formula, one from OQMD in space group Pm-3m."]}, "run_times": {"this_property": ["HSE06 single point with band energies (4 atoms, 384 k-points, bands at 8 k-points): 50 s on 16 vCPUs (AMD EPYC).", "HSE06 single point (4 atoms, 384 k-points): 20 s on 16 vCPUs (AMD EPYC).", "r²SCAN+SOC single point with band energies (4 atoms, 672 k-points, with a search for the band edges over many further k-points): 8 s on 16 vCPUs (AMD EPYC).", "HSE06+SOC single point with band energies (4 atoms, 384 k-points, bands at 4 k-points): 2.1 min on 16 vCPUs (AMD EPYC).", "Together these used 54 vCPU-minutes."]}}